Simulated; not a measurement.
{"reaction": "Ir(iPr-amd)(cod) → Ir(cod) + iPr-amd", "what": "Loss of iPr-amd from (1,5-cyclooctadiene)(N,N'-diisopropylacetamidinato)iridium as a radical, in the gas", "ligands": {"iPr-amd": "N,N'-diisopropylacetamidinato", "cod": "1,5-cyclooctadiene"}, "about": "Each species is calculated as one uncharged molecule in vacuum, in its lowest form found, whatever its form in a real solid, liquid or vapour. Molecules are chosen to fill series, and some have never been made.", "series": ["Loss of X from Ir(cod)X as a radical, in the gas"], "method": {"program": "The DFT code, in Gaussian basis sets, with all electrons and scalar relativity (X2C).", "structures": "Shapes, conformers and spins were searched with the learned potential OrbMol-v2. The lowest few of each spin were then relaxed in PBE0-D3(BJ), which also gave the harmonic vibrations. That used x2c-TZVPPall on C and H, and the energies' basis on other atoms.", "energies": "Single points on those structures, each with a search for lower electronic states, in x2c-TZVPPall (quadruple zeta from K on) with added diffuse functions, and with no counterpoise correction. Open shells are unrestricted, and so is a singlet where that lowers it. Each species has the spin that is lowest in ωB97M-V, which is the main method. ωB97M(2) is a double hybrid. Its second-order term can fail badly for a partly filled d shell, above all in the first row.", "thermal_terms": "An ideal gas at 1 bar, of rigid rotors with PBE0-D3(BJ)'s unscaled harmonic vibrations. The entropy of modes under about 100 cm⁻¹ is damped by Grimme's formula. Only one conformer counts, so entropies and free energies of floppy molecules are rough. All the methods share these terms, and the spin–orbit shift.", "charges_and_bond_orders": "Intrinsic charges and spin populations come from the DFT code's own form of intrinsic atomic orbitals, and bond orders are Wiberg–Mayer indices in similar orbitals.", "spin_orbit_coupling": "Its shift is that of self-consistent two-component PBE0, in a triple-zeta basis with spin–orbit core potentials on heavy atoms. A light degenerate radical has its first-order lowering instead, and a free F, Cl or Br atom has its hydride's shift plus that lowering (an atom's from the DFT code's built-in PBE atom)."}, "check_against_measurements": "This reaction counts as unchecked, as the check had too few cases like it. On 30 measured transition metals' bond enthalpies (nearly all to F, Cl or methyl, and none of them to Zr or Hf), ωB97M-V is off by a mean of 18 kJ/mol (4.8%), and passes the marks that were set beforehand.", "check_of_the_search": "Of 139 random reactions that were searched again, with 2.5 times the effort and other random starts, 0 of 263 species and 2 of 32 saddles came out over 4 kJ/mol lower. The largest fall in a barrier was 41 kJ/mol (13%). The reaction enthalpies moved by a mean of 0.1 kJ/mol (0.04%). That leaves out 1 whose repeat hadn't ended.", "products_less_reactants": {"enthalpy_at_298_K_kJ_per_mol": {"ωB97M-V": 469.2, "PBE0-D3(BJ)": 456.4, "r²SCAN-D4": 448.5, "ωB97M(2)": 496.8}, "agreement": "The 4 values agree on its sign. They span 48 kJ/mol, or 10% of ωB97M-V's.", "its_parts_kJ_per_mol": {"ωB97M-V electronic energy": 490.1, "spin–orbit shift": -4.9, "PBE0-D3(BJ) zero-point energy": -17.2, "heating to 298 K": 1.2}, "PBE0-D3(BJ)_entropy_at_298_K_J_per_mol_K": 230, "ωB97M-V_Gibbs_energy_at_1_bar_kJ_per_mol": {"298 K": 401, "500 K": 352, "700 K": 303}, "D3(BJ)_dispersion's_part_of_PBE0's_value_kJ_per_mol": 37.3}, "the_broken_bond_in_PBE0-D3(BJ)": {"ligand": "iPr-amd", "binds": "by 2 of its 2 possible donor atoms", "distances_Å": {"Ir–N": [2.084, 2.086]}, "sum_of_those_bonds'_orders": 0.87, "ligand's_intrinsic_charge_e": -0.33, "ligand's_Bader_charge_e": -0.44, "electronic_energy_to_part_the_unrelaxed_fragments_kJ_per_mol": 526, "their_relaxation_afterwards_kJ_per_mol": {"the rest": -16, "the ligand": -33}}, "ceilings_on_the_rate": {"method": "A rough ceiling, as no path was searched: the equilibrium constant, times the rate at which the two products would rejoin if every collision of hard spheres 5 Å across did so, and at most kT/h. A barrier to rejoining, a change of spin or the need to line up makes the real rate lower, perhaps by powers of ten. It's the forward rate alone, in the high-pressure limit, so a small molecule at a reactor's pressure can be far slower, and a surface far faster. The rates aren't checked against measurements, and an error of 10 kJ/mol changes one 8-fold at 300 °C. The methods share their entropies, whose error can be tenfold too, and isn't in the spread.", "200 °C": {"log10_of_the_rate_per_s": {"ωB97M-V": -30.0, "PBE0-D3(BJ)": -28.6, "r²SCAN-D4": -27.7, "ωB97M(2)": -33.0}, "spread_across_methods_in_powers_of_ten": 5.3, "in_ωB97M-V": {"set_by": "the products' parting", "ΔH_kJ_per_mol": 468, "log10_of_the_prefactor_of_exp(−ΔH/RT)_per_s": 21.7}}, "300 °C": {"log10_of_the_rate_per_s": {"ωB97M-V": -20.9, "PBE0-D3(BJ)": -19.7, "r²SCAN-D4": -19.0, "ωB97M(2)": -23.4}, "spread_across_methods_in_powers_of_ten": 4.4, "in_ωB97M-V": {"set_by": "the products' parting", "ΔH_kJ_per_mol": 468, "log10_of_the_prefactor_of_exp(−ΔH/RT)_per_s": 21.7}}, "400 °C": {"log10_of_the_rate_per_s": {"ωB97M-V": -14.5, "PBE0-D3(BJ)": -13.5, "r²SCAN-D4": -12.9, "ωB97M(2)": -16.7}, "spread_across_methods_in_powers_of_ten": 3.7, "in_ωB97M-V": {"set_by": "the products' parting", "ΔH_kJ_per_mol": 467, "log10_of_the_prefactor_of_exp(−ΔH/RT)_per_s": 21.7}}}, "species": [{"species": "Ir(iPr-amd)(cod)", "name": "(1,5-cyclooctadiene)(N,N'-diisopropylacetamidinato)iridium", "formula": "C16H29IrN2", "spin": "singlet", "spins_tried": ["singlet", "triplet"], "starts_relaxed": {"by the learned potential": 58, "by DFT, until clearly higher": 2}, "in_PBE0-D3(BJ)": {"bonds_to_the_centre": [{"ligand": "iPr-amd", "count": 1, "binds": "by 2 of its 2 possible donor atoms", "distances_Å": {"Ir–N": [2.084, 2.086]}, "sum_of_those_bonds'_orders": 0.87, "ligand's_intrinsic_charge_e": -0.33}, {"ligand": "cod", "count": 1, "binds": "by 4 of its 4 possible donor atoms", "distances_Å": {"Ir–C": [2.088, 2.094, 2.105, 2.116]}, "sum_of_those_bonds'_orders": 2.3, "ligand's_intrinsic_charge_e": -0.33}], "angles_degrees": {"N–Ir–N": [63], "N–Ir–cod": [148, 149]}, "centre's_charge_e": {"intrinsic": 0.66, "Bader": 0.7}, "dipole_moment_D": 2.47, "highest_filled_level_eV": -5.33, "orbital_gap_eV": 4.67, "zero_point_energy_kJ_per_mol": 1124.8, "entropy_at_298_K_J_per_mol_K": 620, "strongest_harmonic_infrared_bands_[cm⁻¹,km/mol]": [[1546, 175], [1569, 235], [3018, 104], [3066, 105], [3128, 109]], "atoms_Å": "Ir 0.000 0.000 0.000; C -1.549 -3.059 -1.508; C -0.164 -3.204 -0.904; C 0.894 -3.361 -1.989; N 0.125 -2.080 -0.045; C 0.972 -2.115 0.973; C 1.720 -3.322 1.441; N 1.076 -0.916 1.534; C 2.108 -0.594 2.492; C 3.410 -0.206 1.799; C 1.643 0.510 3.425; H -1.816 -3.957 -2.069; H -2.295 -2.900 -0.728; H -1.586 -2.211 -2.193; H -0.173 -4.119 -0.298; H 0.944 -2.455 -2.597; H 1.882 -3.524 -1.555; H 0.664 -4.203 -2.645; H 1.580 -3.459 2.514; H 2.789 -3.195 1.265; H 1.394 -4.223 0.928; H 2.303 -1.482 3.107; H 3.248 0.667 1.164; H 4.187 0.036 2.528; H 3.778 -1.013 1.163; H 0.686 0.254 3.880; H 1.524 1.448 2.879; H 2.375 0.676 4.217; C 0.379 1.677 -2.457; C 0.578 2.694 -1.328; C 0.622 2.011 0.025; C -0.516 1.844 0.849; C -1.909 2.282 0.484; C -2.301 1.819 -0.921; C -1.606 0.522 -1.274; C -0.392 0.466 -1.997; H -0.106 2.145 -3.324; H 1.356 1.331 -2.801; H 1.510 3.240 -1.489; H -0.214 3.446 -1.339; H 1.583 2.075 0.530; H -0.347 1.788 1.921; H -2.593 1.839 1.211; H -2.015 3.370 0.583; H -2.062 2.585 -1.662; H -3.382 1.678 -0.973; H -2.268 -0.335 -1.355; H -0.223 -0.417 -2.610"}}, {"species": "Ir(cod)", "name": "(1,5-cyclooctadiene)iridium", "formula": "C8H12Ir", "spin": "doublet", "⟨S²⟩_in_ωB97M-V": 0.758, "spins_tried": ["doublet", "quartet"], "starts_relaxed": {"by the learned potential": 46, "by DFT, until clearly higher": 2}, "in_PBE0-D3(BJ)": {"bonds_to_the_centre": [{"ligand": "cod", "count": 1, "binds": "by 4 of its 4 possible donor atoms", "distances_Å": {"Ir–C": [2.071, 2.071, 2.076, 2.076]}, "sum_of_those_bonds'_orders": 2.64, "ligand's_intrinsic_charge_e": -0.36}], "centre's_charge_e": {"intrinsic": 0.36, "Bader": 0.21}, "centre's_intrinsic_spin_population": 0.77, "dipole_moment_D": 0.17, "highest_filled_level_eV": -4.31, "orbital_gap_eV": 2.79, "zero_point_energy_kJ_per_mol": 474.8, "entropy_at_298_K_J_per_mol_K": 383, "strongest_harmonic_infrared_bands_[cm⁻¹,km/mol]": [[387, 34], [3019, 80], [3063, 71], [3108, 66], [3117, 54]], "atoms_Å": "Ir 0.000 0.000 0.000; C 2.768 0.505 0.814; C 1.932 1.067 1.983; C 0.456 0.720 1.887; C -0.498 1.578 1.253; C -0.142 2.872 0.560; C 1.035 2.747 -0.432; C 1.162 1.361 -1.040; C 1.993 0.344 -0.472; H 3.146 -0.483 1.089; H 3.653 1.137 0.660; H 2.336 0.684 2.922; H 2.038 2.153 2.032; H 0.074 0.077 2.680; H -1.521 1.530 1.624; H 0.078 3.660 1.291; H -1.031 3.201 0.017; H 1.973 3.004 0.065; H 0.905 3.484 -1.226; H 1.001 1.306 -2.117; H 2.407 -0.391 -1.161"}}, {"species": "iPr-amd", "name": "the neutral radical of the N,N'-diisopropylacetamidinato ligand", "formula": "C8H17N2", "smiles": "CC([N]C(C)C)=NC(C)C", "spin": "doublet", "⟨S²⟩_in_ωB97M-V": 0.785}], "run_times": ["search over shapes, conformers and spins, with the learned potential OrbMol-v2, 3 runs (21 to 48 atoms): 91 to 897 s each on 4 vCPUs (AMD EPYC).", "PBE0-D3(BJ) relaxations and vibrations, in the DFT code (48 atoms): 835 s on 32 vCPUs (AMD EPYC).", "single points in four functionals, with PBE0's charges and bond orders, in the DFT code (48 atoms): 505 s on 32 vCPUs (AMD EPYC).", "PBE0-D3(BJ) relaxations and vibrations, in the DFT code, 2 runs (21 to 27 atoms): 157 to 680 s each on 8 vCPUs (AMD EPYC).", "single points in four functionals, with PBE0's charges and bond orders, in the DFT code, 2 runs (21 to 27 atoms): 99 to 420 s each on 8 vCPUs (AMD EPYC).", "PBE0 single points without and with spin–orbit coupling, in the DFT code (48 atoms): 73 s on 16 vCPUs (AMD EPYC).", "PBE0 single points without and with spin–orbit coupling, in the DFT code, 2 runs (21 to 27 atoms): 120 to 185 s each on 8 vCPUs (AMD EPYC).", "PBE0-D3(BJ) single points of the two unrelaxed fragments, in the DFT code (21 atoms): 34 s on 16 vCPUs (AMD EPYC)."]}